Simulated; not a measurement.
{"series": "Fluorite oxides with 2 Ce on cation sites, in a cell of 32 formula units, as a (001) film at -2% strain", "what_changes": "the host", "about": "These values are gathered from the members' own records, and the series may have further members that aren't given here. A pair of members is compared in the methods that have both. The methods disagree on it if two put it in opposite orders, each by more than any stated margin, and it's otherwise too close to tell if one is within that margin. Signs are counted likewise. A percentage is null where the mean size is within the margin. Agreement between methods doesn't show that they're right.", "quantities": [{"quantity": "the monoclinic (P2₁/c) phase's energy over that of the polar phase in the film's named orientation, in meV per formula unit", "methods_and_checks": ["DFT, from structures that the learned potential PET-MAD proposed. Each semilocal functional has its own relaxations, and any other method is a single point on those of r²SCAN+rVV10. A film is a bulk cell, strained from its own composition's stress-free polar phase. This phase takes its lowest orientation on that plane in r²SCAN+rVV10, while the polar one that it's set against isn't turned. The other methods mostly keep that orientation, which needn't be their lowest. The nearest checks against measurements follow, for r²SCAN+rVV10. The tetragonal phase's energy over the monoclinic's at 0 K, against the heats of that change in hot HfO2 and ZrO2: 28% too high on 2 values (mark 30%); the change is 98% off. This missed our marks. Whether the dopants with which one lab found a high remanent polarisation (Y, La, Sr, Ba, Nd, Sm and Er) favour polar over monoclinic HfO2, at 6.25%, more than those with a low one (Al, Ga, In, Mg, Co and Ni): 42 of 42 pairs go the right way. This met our marks. The order within either group wasn't tested. Which way HfO2's phases move with more Y, Sr, Ba, Mg or Ce, against experiment: 5 of 6 go the right way. This met our marks. The wrong one is Mg's."], "members": [{"member": "Hf0.5Zr0.5O2", "r²SCAN+rVV10": -14.2, "r²SCAN": -30.4, "PBEsol": -30.3, "LDA": -16.1, "HSE06": -38.2}, {"member": "HfO2", "r²SCAN+rVV10": -17.7, "r²SCAN": -34.5, "PBEsol": -33.7, "LDA": -20.6, "HSE06": -41.1}, {"member": "ZrO2", "r²SCAN+rVV10": -10.8, "r²SCAN": -26.3, "PBEsol": -27.0, "LDA": -11.7, "HSE06": -35.6}], "agreement": {"margin": 2.0, "all methods": {"on_each_member's_sign": {"agree": 3, "disagree": 0}, "on_each_pair's_order": {"agree": 3, "disagree": 0}}, "r²SCAN against r²SCAN+rVV10": {"on_each_member's_sign": {"agree": 3, "disagree": 0}, "on_each_pair's_order": {"agree": 3, "disagree": 0}, "mean_difference": -16.2, "mean_absolute_difference_as_percent_of_the_mean_size": 113.6, "mean_absolute_difference_in_changes_between_members_as_percent_of_their_mean_size": 18.8}, "PBEsol against r²SCAN+rVV10": {"on_each_member's_sign": {"agree": 3, "disagree": 0}, "on_each_pair's_order": {"agree": 3, "disagree": 0}, "mean_difference": -16.1, "mean_absolute_difference_as_percent_of_the_mean_size": 113.1, "mean_absolute_difference_in_changes_between_members_as_percent_of_their_mean_size": 2.9}, "LDA against r²SCAN+rVV10": {"on_each_member's_sign": {"agree": 3, "disagree": 0}, "on_each_pair's_order": {"agree": 3, "disagree": 0}, "mean_difference": -1.9, "mean_absolute_difference_as_percent_of_the_mean_size": 13.3, "mean_absolute_difference_in_changes_between_members_as_percent_of_their_mean_size": 29.0}, "HSE06 against r²SCAN+rVV10": {"on_each_member's_sign": {"agree": 3, "disagree": 0}, "on_each_pair's_order": {"agree": 3, "disagree": 0}, "mean_difference": -24.1, "mean_absolute_difference_as_percent_of_the_mean_size": 169.1, "mean_absolute_difference_in_changes_between_members_as_percent_of_their_mean_size": 20.3}}}, {"quantity": "the tetragonal (P4₂/nmc) phase's energy over that of the polar phase in the film's named orientation, in meV per formula unit", "methods_and_checks": ["DFT, from structures that the learned potential PET-MAD proposed. Each semilocal functional has its own relaxations, and any other method is a single point on those of r²SCAN+rVV10. A film is a bulk cell, strained from its own composition's stress-free polar phase. This phase takes its lowest orientation on that plane in r²SCAN+rVV10, while the polar one that it's set against isn't turned. The other methods mostly keep that orientation, which needn't be their lowest. The nearest checks against measurements follow, for r²SCAN+rVV10. The tetragonal phase's energy over the monoclinic's at 0 K, against the heats of that change in hot HfO2 and ZrO2: 28% too high on 2 values (mark 30%); the change is 98% off. This missed our marks. Whether the dopants with which one lab found a high remanent polarisation (Y, La, Sr, Ba, Nd, Sm and Er) favour polar over monoclinic HfO2, at 6.25%, more than those with a low one (Al, Ga, In, Mg, Co and Ni): 42 of 42 pairs go the right way. This met our marks. The order within either group wasn't tested. Which way HfO2's phases move with more Y, Sr, Ba, Mg or Ce, against experiment: 5 of 6 go the right way. This met our marks. The wrong one is Mg's."], "members": [{"member": "Hf0.5Zr0.5O2", "r²SCAN+rVV10": 33.1, "r²SCAN": 38.5, "PBEsol": 26.8, "LDA": 9.1, "HSE06": 32.5}, {"member": "HfO2", "r²SCAN+rVV10": 57.8, "r²SCAN": 61.1, "PBEsol": 50.2, "LDA": 39.3, "HSE06": 47.3}, {"member": "ZrO2", "r²SCAN+rVV10": 5.1, "r²SCAN": 11.7, "PBEsol": 1.3, "LDA": -20.8, "HSE06": 10.9}], "agreement": {"margin": 2.0, "all methods": {"on_each_member's_sign": {"agree": 2, "disagree": 1}, "on_each_pair's_order": {"agree": 3, "disagree": 0}}, "r²SCAN against r²SCAN+rVV10": {"on_each_member's_sign": {"agree": 3, "disagree": 0}, "on_each_pair's_order": {"agree": 3, "disagree": 0}, "mean_difference": 5.1, "mean_absolute_difference_as_percent_of_the_mean_size": 15.9, "mean_absolute_difference_in_changes_between_members_as_percent_of_their_mean_size": 6.3}, "PBEsol against r²SCAN+rVV10": {"on_each_member's_sign": {"agree": 2, "disagree": 0, "too_close_to_tell": 1}, "on_each_pair's_order": {"agree": 3, "disagree": 0}, "mean_difference": -5.9, "mean_absolute_difference_as_percent_of_the_mean_size": 18.4, "mean_absolute_difference_in_changes_between_members_as_percent_of_their_mean_size": 7.2}, "LDA against r²SCAN+rVV10": {"on_each_member's_sign": {"agree": 2, "disagree": 1}, "on_each_pair's_order": {"agree": 3, "disagree": 0}, "mean_difference": -22.8, "mean_absolute_difference_as_percent_of_the_mean_size": 71.2, "mean_absolute_difference_in_changes_between_members_as_percent_of_their_mean_size": 14.0}, "HSE06 against r²SCAN+rVV10": {"on_each_member's_sign": {"agree": 3, "disagree": 0}, "on_each_pair's_order": {"agree": 3, "disagree": 0}, "mean_difference": -1.77, "mean_absolute_difference_as_percent_of_the_mean_size": 17.6, "mean_absolute_difference_in_changes_between_members_as_percent_of_their_mean_size": 30.9}}}, {"quantity": "the best-oriented polar phase's energy over that of the polar phase in the film's named orientation, in meV per formula unit", "methods_and_checks": ["DFT, from structures that the learned potential PET-MAD proposed. Each semilocal functional has its own relaxations, and any other method is a single point on those of r²SCAN+rVV10. A film is a bulk cell, strained from its own composition's stress-free polar phase. This phase takes its lowest orientation on that plane in r²SCAN+rVV10, while the polar one that it's set against isn't turned. The other methods mostly keep that orientation, which needn't be their lowest. The nearest checks against measurements follow, for r²SCAN+rVV10. The tetragonal phase's energy over the monoclinic's at 0 K, against the heats of that change in hot HfO2 and ZrO2: 28% too high on 2 values (mark 30%); the change is 98% off. This missed our marks. Whether the dopants with which one lab found a high remanent polarisation (Y, La, Sr, Ba, Nd, Sm and Er) favour polar over monoclinic HfO2, at 6.25%, more than those with a low one (Al, Ga, In, Mg, Co and Ni): 42 of 42 pairs go the right way. This met our marks. The order within either group wasn't tested. Which way HfO2's phases move with more Y, Sr, Ba, Mg or Ce, against experiment: 5 of 6 go the right way. This met our marks. The wrong one is Mg's."], "members": [{"member": "Hf0.5Zr0.5O2", "r²SCAN+rVV10": -23.8, "r²SCAN": -22.7, "PBEsol": -22.9, "LDA": -24.4, "HSE06": -26.3}, {"member": "HfO2", "r²SCAN+rVV10": -24.4, "r²SCAN": -23.1, "PBEsol": -23.4, "LDA": -24.7, "HSE06": -33.1}, {"member": "ZrO2", "r²SCAN+rVV10": -23.8, "r²SCAN": -22.3, "PBEsol": -22.7, "LDA": -24.6, "HSE06": -20.2}], "agreement": {"margin": 2.0, "all methods": {"on_each_member's_sign": {"agree": 3, "disagree": 0}, "on_each_pair's_order": {"agree": 0, "disagree": 0, "too_close_to_tell": 3}}, "r²SCAN against r²SCAN+rVV10": {"on_each_member's_sign": {"agree": 3, "disagree": 0}, "on_each_pair's_order": {"agree": 0, "disagree": 0, "too_close_to_tell": 3}, "mean_difference": 1.3, "mean_absolute_difference_as_percent_of_the_mean_size": 5.4, "mean_absolute_difference_in_changes_between_members_as_percent_of_their_mean_size": null}, "PBEsol against r²SCAN+rVV10": {"on_each_member's_sign": {"agree": 3, "disagree": 0}, "on_each_pair's_order": {"agree": 0, "disagree": 0, "too_close_to_tell": 3}, "mean_difference": 1.0, "mean_absolute_difference_as_percent_of_the_mean_size": 4.2, "mean_absolute_difference_in_changes_between_members_as_percent_of_their_mean_size": null}, "LDA against r²SCAN+rVV10": {"on_each_member's_sign": {"agree": 3, "disagree": 0}, "on_each_pair's_order": {"agree": 0, "disagree": 0, "too_close_to_tell": 3}, "mean_difference": -0.567, "mean_absolute_difference_as_percent_of_the_mean_size": 2.4, "mean_absolute_difference_in_changes_between_members_as_percent_of_their_mean_size": null}, "HSE06 against r²SCAN+rVV10": {"on_each_member's_sign": {"agree": 3, "disagree": 0}, "on_each_pair's_order": {"agree": 0, "disagree": 0, "too_close_to_tell": 3}, "mean_difference": -2.53, "mean_absolute_difference_as_percent_of_the_mean_size": 20.6, "mean_absolute_difference_in_changes_between_members_as_percent_of_their_mean_size": null}}}, {"quantity": "the polar phase's gap, in eV", "methods_and_checks": ["DFT, from structures that the learned potential PET-MAD proposed. Each semilocal functional has its own relaxations, and any other method is a single point on those of r²SCAN+rVV10. A film is a bulk cell, strained from its own composition's stress-free polar phase. The gap counts a defect's level. The nearest checks against measurements follow. The HSE06 gap, against a film of Hf0.5Zr0.5O2: 6% too high on 1 value (mark 10%). This met our marks."], "members": [{"member": "Hf0.5Zr0.5O2", "r²SCAN+rVV10": 2.48, "r²SCAN": 2.43, "PBEsol": 2.18, "LDA": 2.23, "HSE06": 4.13}, {"member": "HfO2", "r²SCAN+rVV10": 2.48, "r²SCAN": 2.44, "PBEsol": 2.18, "LDA": 2.23, "HSE06": 4.15}, {"member": "ZrO2", "r²SCAN+rVV10": 2.46, "r²SCAN": 2.42, "PBEsol": 2.17, "LDA": 2.23, "HSE06": 4.11}], "agreement": {"margin": 0.03, "all methods": {"on_each_member's_sign": {"agree": 3, "disagree": 0}, "on_each_pair's_order": {"agree": 0, "disagree": 0, "too_close_to_tell": 3}}, "r²SCAN against r²SCAN+rVV10": {"on_each_member's_sign": {"agree": 3, "disagree": 0}, "on_each_pair's_order": {"agree": 0, "disagree": 0, "too_close_to_tell": 3}, "mean_difference": -0.0433, "mean_absolute_difference_as_percent_of_the_mean_size": 1.8, "mean_absolute_difference_in_changes_between_members_as_percent_of_their_mean_size": null}, "PBEsol against r²SCAN+rVV10": {"on_each_member's_sign": {"agree": 3, "disagree": 0}, "on_each_pair's_order": {"agree": 0, "disagree": 0, "too_close_to_tell": 3}, "mean_difference": -0.297, "mean_absolute_difference_as_percent_of_the_mean_size": 12.0, "mean_absolute_difference_in_changes_between_members_as_percent_of_their_mean_size": null}, "LDA against r²SCAN+rVV10": {"on_each_member's_sign": {"agree": 3, "disagree": 0}, "on_each_pair's_order": {"agree": 0, "disagree": 0, "too_close_to_tell": 3}, "mean_difference": -0.243, "mean_absolute_difference_as_percent_of_the_mean_size": 9.8, "mean_absolute_difference_in_changes_between_members_as_percent_of_their_mean_size": null}, "HSE06 against r²SCAN+rVV10": {"on_each_member's_sign": {"agree": 3, "disagree": 0}, "on_each_pair's_order": {"agree": 0, "disagree": 0, "too_close_to_tell": 3}, "mean_difference": 1.66, "mean_absolute_difference_as_percent_of_the_mean_size": 67.0, "mean_absolute_difference_in_changes_between_members_as_percent_of_their_mean_size": null}}}, {"quantity": "the barrier to uniform reversal by the tetragonal structure, in meV per formula unit", "methods_and_checks": ["DFT, from structures that the learned potential PET-MAD proposed. Each semilocal functional has its own relaxations, and any other method is a single point on those of r²SCAN+rVV10. A film is a bulk cell, strained from its own composition's stress-free polar phase. A barrier is its top over the starting state, so it leaves out the larger climb from any lower structure on the way. Barriers have no measured values. The nearest checks against measurements follow, for r²SCAN+rVV10. The steepest slope of a uniform reversal's energy against its polarisation, on the route where it's least, against the coercive fields along c of (111) HfO2 films with Ce, Y or Zr: 7.7 times as large on 5 values (mark 50%). This missed our marks. Films switch by nuclei and moving walls."], "members": [{"member": "Hf0.5Zr0.5O2", "r²SCAN+rVV10": 52.0, "r²SCAN": 51.9, "PBEsol": 45.9, "LDA": 40.4, "HSE06": 47.6}, {"member": "HfO2", "r²SCAN+rVV10": 75.3, "r²SCAN": 75.8, "PBEsol": 66.5, "LDA": 62.0, "HSE06": 67.1}, {"member": "ZrO2", "r²SCAN+rVV10": 34.8, "r²SCAN": 34.4, "PBEsol": 30.7, "LDA": 25.2, "HSE06": 31.5}], "agreement": {"margin": 2.0, "all methods": {"on_each_member's_sign": {"agree": 3, "disagree": 0}, "on_each_pair's_order": {"agree": 3, "disagree": 0}}, "r²SCAN against r²SCAN+rVV10": {"on_each_member's_sign": {"agree": 3, "disagree": 0}, "on_each_pair's_order": {"agree": 3, "disagree": 0}, "mean_difference": 0.0, "mean_absolute_difference_as_percent_of_the_mean_size": 0.6, "mean_absolute_difference_in_changes_between_members_as_percent_of_their_mean_size": 2.2}, "PBEsol against r²SCAN+rVV10": {"on_each_member's_sign": {"agree": 3, "disagree": 0}, "on_each_pair's_order": {"agree": 3, "disagree": 0}, "mean_difference": -6.33, "mean_absolute_difference_as_percent_of_the_mean_size": 11.7, "mean_absolute_difference_in_changes_between_members_as_percent_of_their_mean_size": 11.6}, "LDA against r²SCAN+rVV10": {"on_each_member's_sign": {"agree": 3, "disagree": 0}, "on_each_pair's_order": {"agree": 3, "disagree": 0}, "mean_difference": -11.5, "mean_absolute_difference_as_percent_of_the_mean_size": 21.3, "mean_absolute_difference_in_changes_between_members_as_percent_of_their_mean_size": 9.1}, "HSE06 against r²SCAN+rVV10": {"on_each_member's_sign": {"agree": 3, "disagree": 0}, "on_each_pair's_order": {"agree": 3, "disagree": 0}, "mean_difference": -5.3, "mean_absolute_difference_as_percent_of_the_mean_size": 9.8, "mean_absolute_difference_in_changes_between_members_as_percent_of_their_mean_size": 12.1}}}, {"quantity": "the barrier to uniform reversal across the cation planes, in meV per formula unit", "methods_and_checks": ["DFT, from structures that the learned potential PET-MAD proposed. Each semilocal functional has its own relaxations, and any other method is a single point on those of r²SCAN+rVV10. A film is a bulk cell, strained from its own composition's stress-free polar phase. A barrier is its top over the starting state, so it leaves out the larger climb from any lower structure on the way. Barriers have no measured values. The nearest checks against measurements follow, for r²SCAN+rVV10. The steepest slope of a uniform reversal's energy against its polarisation, on the route where it's least, against the coercive fields along c of (111) HfO2 films with Ce, Y or Zr: 7.7 times as large on 5 values (mark 50%). This missed our marks. Films switch by nuclei and moving walls."], "members": [{"member": "Hf0.5Zr0.5O2", "r²SCAN+rVV10": 125.9, "r²SCAN": 137.3, "PBEsol": 127.5, "LDA": 126.6, "HSE06": 151.3}, {"member": "HfO2", "r²SCAN+rVV10": 140.1, "r²SCAN": 151.8, "PBEsol": 140.0, "LDA": 138.7, "HSE06": 160.4}, {"member": "ZrO2", "note": "Its own record lists a doubt. In LDA the band across the cation planes settled on another way than in r²SCAN+rVV10, so its top (114.8 meV per formula unit) isn't counted as this route's barrier.", "r²SCAN+rVV10": 112.3, "r²SCAN": 123.9, "PBEsol": 115.1, "HSE06": 141.7}], "agreement": {"margin": 2.0, "all methods": {"on_each_member's_sign": {"agree": 3, "disagree": 0}, "on_each_pair's_order": {"agree": 3, "disagree": 0}}, "r²SCAN against r²SCAN+rVV10": {"on_each_member's_sign": {"agree": 3, "disagree": 0}, "on_each_pair's_order": {"agree": 3, "disagree": 0}, "mean_difference": 11.6, "mean_absolute_difference_as_percent_of_the_mean_size": 9.2, "mean_absolute_difference_in_changes_between_members_as_percent_of_their_mean_size": 1.1}, "PBEsol against r²SCAN+rVV10": {"on_each_member's_sign": {"agree": 3, "disagree": 0}, "on_each_pair's_order": {"agree": 3, "disagree": 0}, "mean_difference": 1.43, "mean_absolute_difference_as_percent_of_the_mean_size": 1.2, "mean_absolute_difference_in_changes_between_members_as_percent_of_their_mean_size": 10.4}, "HSE06 against r²SCAN+rVV10": {"on_each_member's_sign": {"agree": 3, "disagree": 0}, "on_each_pair's_order": {"agree": 3, "disagree": 0}, "mean_difference": 25.0, "mean_absolute_difference_as_percent_of_the_mean_size": 19.9, "mean_absolute_difference_in_changes_between_members_as_percent_of_their_mean_size": 32.7}, "LDA against r²SCAN+rVV10": {"on_each_member's_sign": {"agree": 2, "disagree": 0}, "on_each_pair's_order": {"agree": 1, "disagree": 0}, "mean_difference": -0.35, "mean_absolute_difference_as_percent_of_the_mean_size": 0.8, "mean_absolute_difference_in_changes_between_members_as_percent_of_their_mean_size": 14.8}}}, {"quantity": "the barrier on the lowest free path found, in meV per formula unit", "methods_and_checks": ["DFT, from structures that the learned potential PET-MAD proposed. Each semilocal functional has its own relaxations, and any other method is a single point on those of r²SCAN+rVV10. A film is a bulk cell, strained from its own composition's stress-free polar phase. A barrier is its top over the starting state, so it leaves out the larger climb from any lower structure on the way. On a free path the rows of atoms needn't reverse in step, so its barrier depends on the cell's size. The main method is r²SCAN+rVV10. The other methods have only the saddle that is highest in the main one. Barriers have no measured values. The nearest checks against measurements follow, for r²SCAN+rVV10. The steepest slope of a uniform reversal's energy against its polarisation, on the route where it's least, against the coercive fields along c of (111) HfO2 films with Ce, Y or Zr: 7.7 times as large on 5 values (mark 50%). This missed our marks. Films switch by nuclei and moving walls."], "members": [{"member": "Hf0.5Zr0.5O2", "r²SCAN+rVV10": 34.3, "r²SCAN": 33.5, "PBEsol": 31.6, "LDA": 35.5, "HSE06": 36.7}, {"member": "HfO2", "note": "Its own record lists a doubt. In PET-MAD the free path passes through a structure 38 meV per formula unit below both polar states. The barrier that is given counts from the start, and the climb out of that structure is larger.", "r²SCAN+rVV10": 36.5, "r²SCAN": 36.3, "PBEsol": 34.0, "LDA": 37.6, "HSE06": 38.4}, {"member": "ZrO2", "r²SCAN+rVV10": 31.1, "r²SCAN": 31.2, "PBEsol": 27.3, "LDA": 21.0, "HSE06": 28.8}], "agreement": {"margin": 2.0, "all methods": {"on_each_member's_sign": {"agree": 3, "disagree": 0}, "on_each_pair's_order": {"agree": 2, "disagree": 0, "too_close_to_tell": 1}}, "r²SCAN against r²SCAN+rVV10": {"on_each_member's_sign": {"agree": 3, "disagree": 0}, "on_each_pair's_order": {"agree": 3, "disagree": 0}, "mean_difference": -0.3, "mean_absolute_difference_as_percent_of_the_mean_size": 1.1, "mean_absolute_difference_in_changes_between_members_as_percent_of_their_mean_size": 16.7}, "PBEsol against r²SCAN+rVV10": {"on_each_member's_sign": {"agree": 3, "disagree": 0}, "on_each_pair's_order": {"agree": 3, "disagree": 0}, "mean_difference": -3.0, "mean_absolute_difference_as_percent_of_the_mean_size": 8.8, "mean_absolute_difference_in_changes_between_members_as_percent_of_their_mean_size": 24.1}, "LDA against r²SCAN+rVV10": {"on_each_member's_sign": {"agree": 3, "disagree": 0}, "on_each_pair's_order": {"agree": 3, "disagree": 0}, "mean_difference": -2.6, "mean_absolute_difference_as_percent_of_the_mean_size": 12.2, "mean_absolute_difference_in_changes_between_members_as_percent_of_their_mean_size": 209.3}, "HSE06 against r²SCAN+rVV10": {"on_each_member's_sign": {"agree": 3, "disagree": 0}, "on_each_pair's_order": {"agree": 2, "disagree": 0, "too_close_to_tell": 1}, "mean_difference": 0.667, "mean_absolute_difference_as_percent_of_the_mean_size": 6.5, "mean_absolute_difference_in_changes_between_members_as_percent_of_their_mean_size": 87.0}}}, {"quantity": "the polarisation that reverses by the tetragonal structure, in μC/cm²", "methods_and_checks": ["DFT, from structures that the learned potential PET-MAD proposed. Each semilocal functional has its own relaxations, and any other method is a single point on those of r²SCAN+rVV10. A film is a bulk cell, strained from its own composition's stress-free polar phase. The nearest checks against measurements follow, for r²SCAN+rVV10. The polarisation by the tetragonal route, against spontaneous ones inferred from Y-doped HfO2 films: 12% off on 3 values (mark 20%). This met our marks. That polarisation, against √3 times the remanent one of (111) HfO2 films with Ce, Y or Zr: 2.1 times as large on 5 values (mark 20%); the changes are 46% off; 2 of 2 go the right way. This missed our marks. A remanent value counts only the part of a film that is polar and switches."], "members": [{"member": "Hf0.5Zr0.5O2", "r²SCAN+rVV10": 57.4, "r²SCAN": 55.8, "PBEsol": 57.4, "LDA": 58.4}, {"member": "HfO2", "r²SCAN+rVV10": 57.4, "r²SCAN": 55.8, "PBEsol": 57.4, "LDA": 58.8}, {"member": "ZrO2", "r²SCAN+rVV10": 57.3, "r²SCAN": 55.8, "PBEsol": 57.4, "LDA": 57.9}], "agreement": {"margin": 0.3, "all methods": {"on_each_member's_sign": {"agree": 3, "disagree": 0}, "on_each_pair's_order": {"agree": 0, "disagree": 0, "too_close_to_tell": 3}}, "r²SCAN against r²SCAN+rVV10": {"on_each_member's_sign": {"agree": 3, "disagree": 0}, "on_each_pair's_order": {"agree": 0, "disagree": 0, "too_close_to_tell": 3}, "mean_difference": -1.57, "mean_absolute_difference_as_percent_of_the_mean_size": 2.7, "mean_absolute_difference_in_changes_between_members_as_percent_of_their_mean_size": null}, "PBEsol against r²SCAN+rVV10": {"on_each_member's_sign": {"agree": 3, "disagree": 0}, "on_each_pair's_order": {"agree": 0, "disagree": 0, "too_close_to_tell": 3}, "mean_difference": 0.0333, "mean_absolute_difference_as_percent_of_the_mean_size": 0.1, "mean_absolute_difference_in_changes_between_members_as_percent_of_their_mean_size": null}, "LDA against r²SCAN+rVV10": {"on_each_member's_sign": {"agree": 3, "disagree": 0}, "on_each_pair's_order": {"agree": 0, "disagree": 0, "too_close_to_tell": 3}, "mean_difference": 1.0, "mean_absolute_difference_as_percent_of_the_mean_size": 1.7, "mean_absolute_difference_in_changes_between_members_as_percent_of_their_mean_size": null}}}, {"quantity": "the polarisation that reverses across the cation planes, in μC/cm²", "methods_and_checks": ["DFT, from structures that the learned potential PET-MAD proposed. Each semilocal functional has its own relaxations, and any other method is a single point on those of r²SCAN+rVV10. A film is a bulk cell, strained from its own composition's stress-free polar phase. The nearest checks against measurements follow, for r²SCAN+rVV10. The polarisation by the tetragonal route, against spontaneous ones inferred from Y-doped HfO2 films: 12% off on 3 values (mark 20%). This met our marks. That polarisation, against √3 times the remanent one of (111) HfO2 films with Ce, Y or Zr: 2.1 times as large on 5 values (mark 20%); the changes are 46% off; 2 of 2 go the right way. This missed our marks. A remanent value counts only the part of a film that is polar and switches."], "members": [{"member": "Hf0.5Zr0.5O2", "r²SCAN+rVV10": 67.5, "r²SCAN": 68.4, "PBEsol": 67.9, "LDA": 68.9}, {"member": "HfO2", "r²SCAN+rVV10": 68.5, "r²SCAN": 69.4, "PBEsol": 68.7, "LDA": 69.4}, {"member": "ZrO2", "r²SCAN+rVV10": 66.8, "r²SCAN": 67.6, "PBEsol": 67.3, "LDA": 68.7}], "agreement": {"margin": 0.3, "all methods": {"on_each_member's_sign": {"agree": 3, "disagree": 0}, "on_each_pair's_order": {"agree": 2, "disagree": 0, "too_close_to_tell": 1}}, "r²SCAN against r²SCAN+rVV10": {"on_each_member's_sign": {"agree": 3, "disagree": 0}, "on_each_pair's_order": {"agree": 3, "disagree": 0}, "mean_difference": 0.867, "mean_absolute_difference_as_percent_of_the_mean_size": 1.3, "mean_absolute_difference_in_changes_between_members_as_percent_of_their_mean_size": 5.9}, "PBEsol against r²SCAN+rVV10": {"on_each_member's_sign": {"agree": 3, "disagree": 0}, "on_each_pair's_order": {"agree": 3, "disagree": 0}, "mean_difference": 0.367, "mean_absolute_difference_as_percent_of_the_mean_size": 0.5, "mean_absolute_difference_in_changes_between_members_as_percent_of_their_mean_size": 17.6}, "LDA against r²SCAN+rVV10": {"on_each_member's_sign": {"agree": 3, "disagree": 0}, "on_each_pair's_order": {"agree": 2, "disagree": 0, "too_close_to_tell": 1}, "mean_difference": 1.4, "mean_absolute_difference_as_percent_of_the_mean_size": 2.1, "mean_absolute_difference_in_changes_between_members_as_percent_of_their_mean_size": 58.8}}}]}